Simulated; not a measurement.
{"formula": "AgBiSCl2", "space_group": "Cmcm", "property": "point defect", "of": {"defect": "Ag on Bi's site"}, "method": {"name": "r²SCAN supercell at one k-point, searched from several starting structures in PBEsol, corrected for its size, and set against HSE06's band edges", "program": "VASP 6.6.1, with our DFT code for the band edges and the permittivity, and pydefect 0.10.1 for the correction"}, "notes": ["The remaining notes are on the crystal's structure and ground state.", "r²SCAN puts Cu's and Ag's filled d levels too high, so such a compound's gap is typically 1 to 2 eV too narrow, and can close.", "With spin–orbit coupling a gap in r²SCAN is usually too narrow, so it needn't be nearer the real one than the gap without."], "caution": "Some of these results are doubtful; see the notes after them.", "structure": {"cell": {"a": 4.022, "b": 13.846, "c": 8.741}, "sites": [["Ag", "4a", 0, 0, 0], ["Bi", "4c", 0, 0.2911, 0.25], ["S", "4c", 0, 0.9186, 0.25], ["Cl", "8f", 0, 0.3427, 0.5614]], "relaxed_in": "r²SCAN", "starting_structure": "a measured one from the Crystallography Open Database"}, "values": {"host_band_gap_eV": 1.96, "stable_charges": [0, -1, -2], "further_charges_may_be_stable": true, "transition_levels": [{"charges": "0/-1", "above_valence_band_eV": 0.01, "below_conduction_band_eV": 1.95, "kind": "shallow acceptor"}, {"charges": "-1/-2", "above_valence_band_eV": 0.03, "below_conduction_band_eV": 1.93, "kind": "shallow acceptor"}], "formation_energy_with_fermi_level_at_valence_band_top_eV": {"0": 2.31, "-1": 2.31, "-2": 2.34, "-3": 4.96, "-4": 6.82}, "formation_energy_with_fermi_level_in_mid_gap_eV": 0.38, "growth_for_these_energies": {"favours_the_defect": "most", "chemical_potentials_from_elements_at_0_K_eV": {"Ag": -0.15, "Bi": -1.18}, "in_equilibrium_with": ["Cl₂ gas at 1000 K and 1 bar", "solid Ag₂S from the Materials Project"]}, "opposite_growth": {"chemical_potentials_from_elements_at_0_K_eV": {"Ag": 0.0, "Bi": -0.23}, "in_equilibrium_with": ["elemental Ag", "solid BiCl₃ from our own calculations", "solid BiSCl from the Materials Project"], "adds_to_formation_energy_eV": 0.8}}, "ground_state": {"method": "r²SCAN", "program": "our DFT code", "energy_above_hull_meV_per_atom": 0, "magnetic_order": "none"}, "notes_on_the_results": {"notes": ["Charges from 0 to −4 were calculated, in a supercell of 50 atoms whose images lie 11.3 Å apart. There, at one mean-value k-point, away from Γ, VASP relaxed 16 defect structures with PBEsol, and then, with r²SCAN, the best at each charge that the defect held. A relaxation stops, often at its first step in the second functional, once it is predicted to gain under 4 meV more in the first or 8 meV in the second, and that gain is counted. One that runs out of steps may have up to 50 meV left. The size correction (after Kumagai and Oba) uses a static permittivity taken as 14 to 166 by axis. In our DFT code's perturbation theory with r²SCAN a polar vibration is too near zero in frequency to fix the permittivity, and that vibration is taken as real and very soft.", "Aligned by the mean electrostatic potential, HSE06's valence-band top lies 0.55 eV below r²SCAN's, and its conduction-band bottom 0.13 eV above r²SCAN's, whose gap is 1.28 eV with the supercell's settings. These values leave out spin–orbit coupling, which narrows the ground state's gap by 0.39 eV. Unless it is said below, a deep level stays put while those edges move, so its depth changes by that edge's shift.", "The level (0/−1) is shallow: no deeper state of its hole was found by a search that began in PBEsol, and a hydrogen-like model with a calculated band mass of 0.92 free-electron masses binds it by under 0.01 eV. The level (−1/−2) is shallow: no deeper state of its hole was found by a search that began in PBEsol, and a hydrogen-like model with a calculated band mass of 0.92 free-electron masses binds it by roughly 0.027 eV.", "At a charge of −2, it has 2 S at 2.42 Å and 2 Cl at 2.95 to 2.98 Å, where Bi had 2 S at 2.68 Å and 6 Cl at 2.81 to 3.19 Å (of which 4 Cl are now 4.15 to 4.19 Å away), and lies 1.3 Å off the site.", "At a charge of −4 it or the atoms near it can rearrange, but the best such structure that was found misses being stable by 0.56 eV where it comes nearest: it has 2 S at 2.52 Å and 3 Cl at 2.85 to 3.30 Å, where Bi had 2 S at 2.68 Å and 6 Cl at 2.81 to 3.19 Å (of which 3 Cl are now 3.40 to 3.76 Å away), and lies 0.7 Å off the site.", "At a charge of −4 at least one starting structure didn't settle, or rearranged the whole cell, and is left out. Where Ag has a partly filled d or f shell, its levels are less sure, since r²SCAN misplaces such a shell. No run was made at a positive charge, since the search stops where PBEsol shows no level of the defect's own for more holes, so such a state isn't ruled out.", "Cl₂ is taken as no richer than at 1000 K and 1 bar, and all else is at 0 K. With the Fermi level less than 0.79 eV below the conduction-band bottom its energy is below zero, so it would form until it had pushed the Fermi level back.", "By this method, one hole traps itself in the perfect crystal by perhaps 0.19 eV, which is more than a shallow level here binds it. So it may trap itself beside the defect too, and that level be deeper. Each charge's spin was chosen at a k-point that splits degenerate levels, and in PBEsol unless another came close there, so a higher one may be the true one. Only the nearest neighbours are listed, so longer bonds may be left out."], "on_the_method": {"known_error": "This sort of defect wasn't checked systematically, but donors' levels deeper than 0.1 eV were 0.4 eV from measured ones on average, and anion vacancies' 0.6 eV; formation energies were 0.5 eV off for Schottky and Frenkel pairs, nearly all in halides, and a like calculation of neutral oxygen vacancies was 0.8 eV off."}}, "run_times": {"this_property": ["Our DFT code, r²SCAN single point, 2 runs (10 atoms): 8 s (40 k-points) and 18 s (162 k-points) on 4 vCPUs (AMD EPYC).", "Our DFT code, HSE06 single point with band energies (10 atoms, 81 k-points, bands at 2 k-points): 68 s on 16 vCPUs (AMD EPYC).", "Our DFT code, r²SCAN single point with band energies (10 atoms, 96 k-points, bands at 4 k-points): 12 s on 4 vCPUs (Intel Xeon).", "Our DFT code, r²SCAN DFPT Γ-point phonons, permittivity and Born charges with their ground state (10 atoms, 120 k-points, further k-points of its own for the field's response): 61 s on 16 vCPUs (AMD EPYC).", "Our DFT code, r²SCAN DFPT Γ-point phonons with their ground state (10 atoms, 400 k-points): 73 s on 16 vCPUs (AMD EPYC).", "pydefect, finite-size charge corrections, 16 runs: 2 to 3 s each on 4 vCPUs, summing to 39 s.", "Its runs, timed or not, include those on the perfect crystal, and any on an element, but not those behind its hull of competing phases."]}}